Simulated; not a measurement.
{"formula": "HfNi2Ir", "space_group": "P4/mmm", "property": "optical response and colour of a metal", "method": {"name": "r²SCAN", "program": "dft", "known_error": "In our tests on 21 metals, its reflectance near 633 nm missed the measured one by 4 percentage points in the median, but by 19 to 28 in copper, TiN and AuAl₂, and in an earlier test by 38 in VN."}, "notes": ["The spectrum is that of independent particles, without local fields or spin–orbit coupling. The free electrons' damping isn't calculated, but taken as 0.1 eV. The transitions between bands are smeared by 0.1 eV, and their lifetimes, which would smooth peaks and dips, are left out.", "A reflectance is a flat surface's at normal incidence, and the colour is that of its mirror reflection in daylight. They and ε are means over polarisations. The film is free-standing and has that mean ε, and the sunlight is AM1.5G. The sphere is far smaller than the wavelength, and a value for a range is a mean over photon energy.", "These are the figures of the magnetic order that is given, and can change much with that order. The plasma energy and colour can be far off if the moments are false.", "The lowest plasmon is taken as the first energy at which ε₁ rises through zero with an ε₂ under 2, or under 5 if that zero is sharp. The strongest peak of energy loss can lie far higher. Over 8 eV ε₁ often grazes zero, so the plasmon can be many eV wide, and another zero could have counted. Its energy hasn't been tested against measurement."], "caution": "The crystal's structure or ground state is in some doubt; see the notes after the results.", "values": {"unscreened_plasma_energy_of_free_electrons_eV": 4.05, "least_unscreened_plasma_energy_over_polarisations_eV": 3.83, "polarisation_of_plasmon_and_onset": "along c", "lowest_plasmon_eV": 12.5, "interband_onset_eV": null, "reflectance_percent": {"450 nm": 63, "550 nm": 59, "633 nm": 56, "650 nm": 56}, "permittivity_at_633_nm": {"ε1": 18, "ε2": 30}, "interband_ε2": {"0.5 eV": 24, "0.75 eV": 26, "1 eV": 28, "1.25 eV": 26, "1.5 eV": 23, "2 eV": 31, "3 eV": 25, "5 eV": 10}, "colour_CIELAB": {"L*": 81, "a*": 0, "b*": -4, "C*": 4}, "sunlight_absorbed_by_an_opaque_piece_percent": 43, "daylight_through_a_10_nm_film_percent": 12, "width_of_hyperbolic_range_eV": 0.0, "absorption_of_a_small_sphere_in_water_um2_per_um3": {"400 to 700 nm": 7.2, "700 to 1350 nm": 3.6}, "mean_interband_ε2_from_800_to_2500_nm": 26}, "structure": {"cell": {"a": 3.786, "c": 3.805}, "sites": [["Hf", "1a", 0, 0, 0], ["Ni", "2e", 0, 0.5, 0.5], ["Ir", "1c", 0.5, 0.5, 0]], "relaxed_in": "r²SCAN", "starting_structure": "a calculated one from the Alexandria database"}, "ground_state": {"method": "r²SCAN", "program": "dft", "energy_above_hull_meV_per_atom": 0, "magnetic_order": "ferromagnetic"}, "notes_on_the_results": {"notes": ["The free electrons' plasma energy is 4.05 eV (3.8 across c and 4.5 along c). The plasmon is given for light polarised along c, where the crystal conducts best. That polarisation's ε₁ first rises through zero at 0.85 eV, but with an ε₂ of 35 that is too damped to count as a plasmon. The lowest zero that is sharp, or has little loss, is the plasmon at 12.50 eV.", "Up to 8 eV, the mean ε₂ of the transitions between bands has a local peak of 41 at 2.7 eV. For light polarised along c, the ε₂ of the transitions between bands is already over 1 at 0.3 eV, the lowest energy that is looked at, so no onset is given. A clear window, in which it stays under 1 just above the plasmon, is looked for only where the plasmon lies under 5 eV.", "At 633 nm, depending on the polarisation, it reflects 54% across c and 61% along c, a contrast of 6 points by the unrounded values.", "The absorption of a small sphere of it in water has no strong, clear peak between 0.5 and 5 eV, but rises to 54 μm² per μm³ by 5 eV. The sphere's plasmon needs ε₁ near −3.5 and a small ε₂.", "From 2.27 eV to 2.74 eV, ε₁ is negative for one polarisation and positive for another, and that is the widest of several such stretches. But to count as hyperbolic it has to be larger in size than ε₂ in both, and no such range is 0.05 eV wide. Within that stretch it comes nearest at 2.56 eV, where ε is 18 + 41i across c and −3.9 + 23i along c.", "The remaining notes are on the crystal's structure and ground state.", "DFT often gives a metal weak moments that the real one lacks, so this one's may not be real."]}, "run_times": {"this_property": ["r²SCAN single point with independent-particle optics (4 atoms, 3,920 k-points, 1,960-point k-mesh for the optics, 78 bands, k·p interpolation between the k-points, spin-polarised): 2.4 min on 4 vCPUs (AMD EPYC)."]}}